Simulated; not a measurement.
{"material": "amorphous W₆₁Si₁₇Zr₁₃Ti₉", "family": "amorphous metals", "design": {"base": "W", "second": "Si", "second_percent": 17, "third": "Ti", "third_percent": 9, "fourth": "Zr", "fourth_percent": 13}, "nominal_atomic_percent": {"Si": 17.0, "Ti": 9.0, "W": 61.0, "Zr": 13.0}, "method": "The learned potential PET-MAD-S 1.6 cooled 6 melts of about 100 atoms (starting temperature 3000 to 3600 K) at 33 to 40 K/ps, with its pressure corrected to DFT's, to 45% of their starting temperature, and then to 300 K in a few ps. r²SCAN then relaxed each glass's atoms and volume at 0 K. So fast a quench leaves more disorder than a real glass has, and the composition may really crystallise or unmix. VASP then calculated the cells in r²SCAN at one k-point, without spin. A cell counts as relaxed if no force is over 0.15 eV/Å. A learned potential proposes how the ions follow a strain, and directions in which it slides are pinned. That can leave one cell's modulus a fifth too high. The moduli are Voigt's averages, an upper bound. Neighbours are counted within the mean of their solid-angle shells, and their means are over the atoms. The mean bond length is over all those pairs. The check against measurements used each kind of bond's median instead, and not this mean. In the list of neighbours alone, the pairs of Zr with any metal are instead counted up to the first minimum in each pair's radial distribution function, pooled over our metallic glasses: 4.06 Å for Ti–Zr, 4.02 Å for W–Zr and 4.18 Å for Zr–Zr. Those minima are broad, and cutoffs that were 0.1 Å shorter would lower the count around Zr by 2%. The longest of those pairs needn't touch. The solid-angle shells leave out a large atom's furthest neighbours, so the mean coordination number is under this list's average of 12.8, and the mean bond length is shorter than it would be over this list's pairs. Counts up to those minima weren't in the check against measurements. The formation energy is from the elements' crystals and molecules, whose runs had their own cutoff and k-meshes, with no correction.", "check_against_measurements": {"summary": "Against measurements on amorphous metals, this method's mean error, and its root-mean-square error in a change, were: density 3% high and 9% (31 cases); Young's modulus 9% low and 17% (58 cases, and 2 with no value). Over amorphous materials of all sorts, they were 1% high and 2% for 50 bond lengths, and 1% high and 13% for 53 coordination numbers. No formation energy or thermal conductivity was compared. Magnetisations were compared almost only for alloys rich in Fe, Co and Ni. The spins start parallel, so a dilute alloy can keep a moment here and really be no ferromagnet, as Co₄₅Y₅₅ did, with 0.12 T.", "properties": {"density": {"bar": "missed, with an error in a change of 9%, against a bar of 5.5% and 80% for predicting no change", "least_change_taken_as_resolved": "10%"}, "Young's modulus": {"bar": "missed, with an error in a change of 17% (20% among films), against a bar of 11% and 81% for predicting no change", "least_change_taken_as_resolved": "22%"}}}, "caution": "Some of these results are doubtful; see the notes after them.", "density_g_per_cm3": {"mean": 13.284, "standard_error": 0.013, "cells": 6}, "youngs_modulus_gpa": null, "mean_coordination": {"mean": 12.383, "standard_error": 0.042, "cells": 6}, "mean_bond_length_angstrom": {"mean": 2.91, "standard_error": 0.002, "cells": 6}, "formation_energy_ev_per_atom": {"mean": 0.069, "standard_error": 0.005, "cells": 6}, "reuss_lower_bound_on_youngs_modulus_gpa": null, "neighbours": {"Si": {"Si": {"number": 0.667, "median_distance_angstrom": 2.904}, "Ti": {"number": 1.147, "median_distance_angstrom": 2.686}, "W": {"number": 6.186, "median_distance_angstrom": 2.633}, "Zr": {"number": 2.225, "median_distance_angstrom": 2.813}}, "Ti": {"Si": {"number": 2.167, "median_distance_angstrom": 2.686}, "Ti": {"number": 1.074, "median_distance_angstrom": 3.054}, "W": {"number": 8.074, "median_distance_angstrom": 2.953}, "Zr": {"number": 2.093, "median_distance_angstrom": 3.169}}, "W": {"Si": {"number": 1.724, "median_distance_angstrom": 2.633}, "Ti": {"number": 1.191, "median_distance_angstrom": 2.953}, "W": {"number": 7.902, "median_distance_angstrom": 2.862}, "Zr": {"number": 1.937, "median_distance_angstrom": 3.141}}, "Zr": {"Si": {"number": 2.91, "median_distance_angstrom": 2.813}, "Ti": {"number": 1.449, "median_distance_angstrom": 3.169}, "W": {"number": 9.09, "median_distance_angstrom": 3.141}, "Zr": {"number": 2.154, "median_distance_angstrom": 3.337}}}, "notes_on_the_results": {"why_null": "Values of youngs_modulus_gpa and reuss_lower_bound_on_youngs_modulus_gpa that aren't known to be sound are left out.", "remarks": ["For Si–Si, over half of the pairs counted lie more than 0.4 Å beyond the sum of their covalent radii, so the figures may take in near contacts as well as bonds."]}, "run_times": ["melt and quench on the learned potential PET-MAD-S 1.6, 6 runs (100 atoms): 3,645 to 4,302 s each on 4 vCPUs (AMD EPYC, Intel Xeon).", "r²SCAN relaxation in VASP, 6 runs (100 atoms): 1,133 to 3,532 s each on 16 vCPUs (AMD EPYC, Intel Xeon).", "r²SCAN elastic constants in VASP, 6 runs (100 atoms): 1,477 to 2,696 s each on 16 vCPUs (AMD EPYC, Intel Xeon)."]}